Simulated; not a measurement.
{"formula": "Rb2KRhCl6", "space_group": "P-3m1", "property": "effective masses", "method": {"name": "r²SCAN+rVV10 without spin–orbit coupling or phonons, as the bare bands' conductivity masses, averaged over each edge's carriers at 300 K", "program": "The DFT code and BoltzTraP2 26.3.1"}, "notes": ["A carrier's mass is the harmonic mean over directions.", "The distance to the next band is the least at one k-point, among the states within 0.1 eV of the edge.", "The remaining notes are on the crystal's structure and ground state.", "In our tests on compounds of Rh, Ir, Pd, Pt or Au with oxygen or a halogen, the gap in r²SCAN+rVV10 was typically 30 to 50% narrower than HSE06's, which may itself be too wide."], "caution": "Some of these results are doubtful; see the notes after them.", "values": {"electron_mass_mₑ": 1.8, "electron_masses_by_direction_mₑ": {"in the ab plane": 1.2, "along c": 19}, "electron_density_of_states_mass_mₑ": 4.7, "effective_density_of_conduction_states_at_300_K_per_cm3": 2.5e+20, "conduction_bottom_at": "L", "distance_to_the_next_conduction_band_eV": 0.28, "hole_mass_mₑ": 8.2, "hole_masses_by_direction_mₑ": {"in the ab plane": 5.8, "along c": 45}, "hole_density_of_states_mass_mₑ": 17, "effective_density_of_valence_states_at_300_K_per_cm3": 1.8e+21, "valence_top_at": "L", "distance_to_the_next_valence_band_eV": 0.0}, "structure": {"cell": {"a": 6.979, "c": 7.449}, "sites": [["Rb", "2d", "1/3", "2/3", 0.3462], ["K", "1a", 0, 0, 0], ["Rh", "1b", 0, 0, 0.5], ["Cl", "6i", 0.1594, 0.8406, 0.684]], "relaxed_in": "r²SCAN+rVV10", "starting_structure": "a calculated one, made by putting other elements into a structure from the Materials Project or the Crystallography Open Database and relaxing it with the learned potential PET-OMat"}, "ground_state": {"method": "r²SCAN+rVV10", "program": "dft", "energy_above_hull_meV_per_atom": 28, "magnetic_order": "none"}, "notes_on_the_results": {"on_the_method": {"known_error": "We have no test on bands as narrow as its holes', whose masses depend strongly on the functional, and whose real carriers often hop as small polarons."}}, "run_times": {"this_property": ["r²SCAN+rVV10 single point with band energies (10 atoms, 36 k-points, bands at 27 k-points): 14 s on 4 vCPUs (Intel Xeon).", "r²SCAN+rVV10 single point with band energies, 4 runs (10 atoms, 36 k-points): from 15 s (bands at 154 k-points) to 27 s (bands at 320 k-points) on 16 vCPUs (Intel Xeon), summing to 75 s.", "BoltzTraP2, band interpolation and Boltzmann transport (10 atoms, 5 bands, 418 irreducible k-points): 4 s on 4 vCPUs (AMD EPYC).", "Together these used 21 vCPU-minutes."]}}